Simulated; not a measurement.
{"formula": "Sr2MgTeO6", "space_group": "Fm-3m", "property": "Seebeck coefficient against doping and temperature", "of": {"carriers": "holes"}, "method": {"name": "Boltzmann equation at a constant relaxation time, on r²SCAN's bands with spin–orbit coupling", "program": "The DFT code and BoltzTraP2 26.3.1", "known_error": "In our only tests with gaps over 1 eV in r²SCAN, on three oxides and TiCoSb, whose gaps reach 2.2 eV, it fell short of all 14 measured coefficients, typically by a third."}, "notes": ["BoltzTraP2 interpolated the bands from 66 k-points that symmetry leaves distinct, and misses further points near the edges by about 1 meV.", "Each mass is that of one parabolic band with as many holes and the same conductivity or Seebeck coefficient.", "While one sign of carrier conducts, the coefficient depends on how the relaxation time changes with energy, and not on its length. The second set of values has scattering in proportion to the density of states, which in doped crystals missed measurements by more, nearly always falling short, and sometimes had the wrong sign.", "Doping only moves the Fermi level in the static crystal's bands, which is crude at 10²¹ per cm³. Phonon drag and polarons are left out, and whether the crystal can be so doped or so heated isn't calculated.", "The remaining notes are on the crystal's structure and ground state.", "The gap in r²SCAN is typically 20 to 30% too narrow, by our tests."], "caution": "Some of these results are doubtful; see the notes after them.", "values": {"net_doping_per_cm3": [1e+18, 1e+19, 1e+20, 1e+21], "seebeck_coefficient_microvolt_per_K": {"300 K": [720, 522, 326, 148], "600 K": [802, 604, 406, 212], "900 K": [839, 640, 442, 244]}, "seebeck_coefficient_with_scattering_by_density_of_states_microvolt_per_K": {"300 K": [647, 450, 259, 111], "600 K": [760, 562, 366, 184], "900 K": [810, 612, 414, 221]}, "conductivity_over_relaxation_time_1e18_per_ohm_m_s": {"300 K": [0.014, 0.14, 1.4, 14], "600 K": [0.014, 0.14, 1.4, 13], "900 K": [0.013, 0.13, 1.3, 13]}, "fermi_level_below_the_valence_band_top_eV": {"300 K": [-0.14, -0.08, -0.02, 0.06], "600 K": [-0.35, -0.23, -0.11, 0.02], "900 K": [-0.58, -0.4, -0.22, -0.02]}, "conductivity_mass_in_electron_masses": {"300 K": [2.0, 2.0, 2.0, 2.0], "600 K": [2.1, 2.1, 2.1, 2.1], "900 K": [2.2, 2.2, 2.2, 2.2]}, "seebeck_mass_in_electron_masses": {"300 K": [5.8, 5.8, 5.8, 6.0], "600 K": [5.5, 5.5, 5.5, 5.3], "900 K": [4.8, 4.8, 4.8, 4.7]}, "highest_power_factor_over_relaxation_time_1e10_W_per_m_K2_s": {"300 K": 31, "600 K": 60, "900 K": 75}, "doping_at_that_power_factor_per_cm3": {"300 K": 1e+21, "600 K": 1e+21, "900 K": 1e+21}, "seebeck_coefficient_at_that_power_factor_microvolt_per_K": {"300 K": 148, "600 K": 212, "900 K": 244}, "gap_of_these_bands_eV": 3.44}, "structure": {"cell": {"a": 7.922}, "sites": [["Sr", "8c", 0.25, 0.25, 0.25], ["Mg", "4a", 0, 0, 0], ["Te", "4b", 0.5, 0.5, 0.5], ["O", "24e", 0.2585, 0, 0]], "relaxed_in": "r²SCAN", "starting_structure": "a calculated one from the Open Quantum Materials Database"}, "ground_state": {"method": "r²SCAN", "program": "dft", "energy_above_hull_meV_per_atom": 0, "magnetic_order": "none"}, "notes_on_the_results": {"notes": ["The bands have a gap of 3.44 eV, against a gap of 3.44 eV without spin–orbit coupling.", "Within 0.3 eV of their top, the valence bands have maxima at Γ (one valley, shared by 2 bands) and at Γ (one valley, 0.02 eV lower).", "The highest power factor is sought among the dopings of 10¹⁷ to 10²¹ per cm³ that give the coefficient the carriers' own sign, and leave the Fermi level within 0.5 eV of the gap. At 300, 600 and 900 K it is still rising at one of those limits."]}, "run_times": {"this_property": ["r²SCAN+SOC single point with band energies, 2 runs (10 atoms, 4×4×4 k-mesh): 12 s (bands at 20 k-points) and 12 s (bands at 10 k-points) on 4 vCPUs (Intel Xeon).", "r²SCAN+SOC single point with band energies (10 atoms, 4×4×4 k-mesh, bands at 64 k-points): 13 s on 16 vCPUs (Intel Xeon).", "BoltzTraP2, band interpolation and Boltzmann transport (10 atoms, 7 bands, 66 irreducible k-points): 7 s on 4 vCPUs (AMD EPYC).", "BoltzTraP2, band interpolation and search for valleys (10 atoms, 7 bands, 66 irreducible k-points): 4 s on 4 vCPUs (AMD EPYC).", "Together these used 5.8 vCPU-minutes."]}}